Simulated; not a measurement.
{"title": "Diffusion of Ge through RhSi, by Si vacancies", "series": ["Ge in silicides, on a non-metal's site", "Guests in RhSi, on the Si site"], "method": "Plane-wave PAW DFT in our DFT code, in a neutral periodic cell of the ideal crystal, of fixed size, at 0 K, with no zero-point energy or spin–orbit coupling. The learned potential PET-OMat-S 1.0 proposed starting structures, and gives none of the values. r²SCAN relaxed them with quicker settings: a 2×2×2 k-mesh, a smearing of 0.2 eV, coarser grids, larger cores for a host's late metals, and plane waves that fade out around 390 eV. r²SCAN's energies are single points at those structures, on a 6×6×5 mesh (interpolated from a coarser one) with that cutoff at 450 eV and a search for lower electronic and magnetic states, and are extrapolated from a smearing of 0.1 eV to none. PBEsol, RPBE and optB86b-vdW gave single points on the coarse mesh, with spin only where r²SCAN has moments and with those structures stretched to each one's own lattice, and take r²SCAN's correction for the mesh.", "search": "The potential found 20 forms and tried 89 paths between them. r²SCAN then made 17 relaxations, screened the saddles that could matter by single points, and made 7 climbing-image elastic bands, from bent starts. No saddle's vibrations were calculated. The search allows one vacancy, within 4.9 Å of the guest, and at most one host atom on a wrong site, so it leaves out clusters of vacancies. This is diffusion through the perfect lattice, while in a real film grain boundaries are often much faster.", "definitions": "The migration barrier is the highest saddle of the lowest path found on which the guest can travel without end, over the defect's lowest form. The pair has to travel as a whole, so the vacancy must also get round the guest, or leave it and come back. A binding energy is positive where the two attract. The activation energies are the highest saddle over the lone guest on its site, with and without the cost of making the vacancy, and hold at low temperature while few guests are paired. But where a vacancy costs less than the binding energy, most guests on these sites are paired in equilibrium, so the one with equilibrium vacancies counts from the pair, and equals the migration barrier. Clusters aren't allowed for. A guest that prefers another sort of site has to pay that difference too. A removed host atom goes to a reservoir at either of two limits. Each is where the host meets that pure element (face-centred cubic Rh; diamond-cubic Si) or, if that comes first, where the other element's vacancies cost nothing. Each method has its own limits, which are named as in r²SCAN. These are outer bounds, which ignore antisites, the host's other compounds and any that the guest would form. A relaxation volume is by how much the defect would swell the crystal at a fixed shape (which the bulk modulus also assumes), and directions are on the conventional cell's three axes.", "known_errors": "Against measurements, the main method's activation energies with equilibrium vacancies, taken at a pure element's chemical potential or midway between the two and not at these records' narrower limits, were 51% off on average (2.25 eV, and at worst 101% too high, for Mo in MoSi₂) for 10 cases in TiC, ZrC, NbC, NiAl, MoSi₂, TiSi₂, CoSi₂ and TiN, and 9 were too high. That misses our mark for the values. The other functionals erred alike. The cell's size and the search's limits explain a part. The rest, which wasn't tested, is probably that real samples are off stoichiometry, and diffuse by clusters of defects or along boundaries. So diffusion in a real film may be many decades faster. The barrier wasn't checked apart from the other terms. In tests, a final mesh 1.6 times as dense moved 9 barriers by 0.01 eV on average (0.4% of their size, and 0.03 eV at most), and 21 vacancies' formation energies by 0.03 eV on average (1.4% of their size, and 0.13 eV at most). Cells of twice the size moved 14 barriers by 0.09 eV on average (3.0% of their size, and 0.39 eV at most), and 12 vacancies' formation energies by 0.07 eV on average (2.3% of their size, and 0.29 eV at most). VASP in our DFT code's place moved 7 barriers by 0.01 eV on average (0.3% of their size, and 0.02 eV at most), and 4 vacancies' formation energies by 0.01 eV on average (0.3% of their size, and 0.02 eV at most). The search can miss a lower path or form. Of 53 routes that a test searched again, twice as hard and with other potentials, 4 ended with a saddle or a resting form over 0.1 eV lower, and 2 with one that much higher, by up to 23% of the barrier. Binding energies are less sure in proportion. The denser mesh moved 7 of them by 0.03 eV on average (9% of their size, and 0.06 eV at most), and the larger cells moved 10 by 0.04 eV (10%, and 0.14 eV at most).", "host": {"name": "RhSi", "structure": "MnP type", "space_group": "Pnma (62)", "r²SCAN lattice constants, Å": [5.545, 3.092, 6.376], "r²SCAN bulk modulus, GPa": 218, "supercell": "96 sites, at least 11.26 Å from their images", "formation energy, eV per atom": {"r²SCAN": -0.85, "PBEsol": -0.88, "RPBE": -0.79, "optB86b-vdW": -0.78}, "r²SCAN mean Bader charges, e": {"Rh": -0.81, "Si": 0.81}, "r²SCAN chemical potentials, in eV from the pure elements'": {"Rh-rich": {"Rh": 0.0, "Si": -1.69}, "Si-rich": {"Rh": -1.69, "Si": 0.0}}}, "values": {"migration barrier, eV": {"r²SCAN": 1.08, "PBEsol": 1.05, "RPBE": 0.99, "optB86b-vdW": 1.03}, "vacancy's formation energy, eV": {"against pure Si": {"r²SCAN": 3.07, "PBEsol": 3.29, "RPBE": 2.79, "optB86b-vdW": 3.06}, "Rh-rich": {"r²SCAN": 1.38, "PBEsol": 1.52, "RPBE": 1.21, "optB86b-vdW": 1.49}, "Si-rich": {"r²SCAN": 3.07, "PBEsol": 3.29, "RPBE": 2.79, "optB86b-vdW": 3.06}}, "activation energy with equilibrium vacancies, eV": {"Rh-rich": {"r²SCAN": 2.36, "PBEsol": 2.47, "RPBE": 2.1, "optB86b-vdW": 2.43}, "Si-rich": {"r²SCAN": 4.05, "PBEsol": 4.24, "RPBE": 3.68, "optB86b-vdW": 4.0}}, "binding energy of the lowest pair, eV": {"r²SCAN": 0.1, "PBEsol": 0.1, "RPBE": 0.1, "optB86b-vdW": 0.09}, "activation energy at a fixed concentration of vacancies, eV": {"r²SCAN": 0.98, "PBEsol": 0.95, "RPBE": 0.89, "optB86b-vdW": 0.94}, "r²SCAN binding energy of a pair 4.8 Å apart, partly with the quicker settings, eV": 0.0, "the path's highest hop that moves the guest": {"in which": "the guest moves 2.4 Å", "its top over the lowest pair, eV": {"r²SCAN": 1.08, "PBEsol": 1.05, "RPBE": 0.95, "optB86b-vdW": 1.03}}, "directions": "That barrier is for travel along [0 1 0] or any equivalent. A vacancy that goes further than 4.9 Å from the guest wasn't tried, and might open more directions at that barrier.", "migration barrier in all three dimensions (an upper bound), eV": {"r²SCAN": 2.03, "PBEsol": 2.14, "RPBE": 1.91, "optB86b-vdW": 2.02}, "agreement": "r²SCAN, PBEsol, RPBE and optB86b-vdW put the migration barrier from 0.99 to 1.08 eV, a spread of 8% of r²SCAN's value."}, "rates": {"about": "Each is log₁₀ of a rate in s⁻¹, as ν exp(−E/kT) with that functional's energy. ν is 3.5 THz, the frequency in a sine-shaped well of the limiting hop's r²SCAN height, length and mass. That leaves out the entropy and the number of equivalent hops, which can add two or more decades, and an error of 0.1 eV is 0.75 decades at 400 °C.", "one pair's passages over the highest saddle": {"100 °C": {"r²SCAN": -2.1, "PBEsol": -1.6, "RPBE": -0.8, "optB86b-vdW": -1.4}, "400 °C": {"r²SCAN": 4.4, "PBEsol": 4.7, "RPBE": 5.1, "optB86b-vdW": 4.8}, "800 °C": {"r²SCAN": 7.5, "PBEsol": 7.6, "RPBE": 7.9, "optB86b-vdW": 7.7}}}, "the lowest form, in r²SCAN": {"form": "The guest is on a site of Si, 0.15 Å from its centre. Empty site: Si (2.5 Å from the guest).", "guest's nearest atoms' distances, Å": {"Rh": [2.45, 2.47, 2.48, 2.5, 2.55, 2.65], "Si": [2.64, 2.89, 3.18]}, "guest's Bader charge, e": 0.39, "guest's Bader volume, Å³": 13.8, "guest's moment, μB": 0.0, "relaxation volume, Å³": -1.5, "atoms around the guest (x y z from it, Å)": "Rh -0.94 -1.48 1.71; Rh -0.91 0.12 -2.29; Rh 1.87 0.12 -1.62; Rh -0.99 1.64 1.61; Rh 1.83 -1.46 1.02; Si -1.99 1.59 -0.68; Rh 1.80 1.67 1.00; Si 0.03 -2.89 0.02; Si 0.06 3.18 0.06"}, "the highest saddle, in r²SCAN": {"on a hop in which": "the guest moves 2.4 Å", "guest's nearest atoms' distances, Å": {"Rh": [2.29, 2.29, 2.84], "Si": [2.53, 2.61]}, "guest's Bader charge, e": 0.37, "guest's Bader volume, Å³": 15.6, "guest's moment, μB": 0.0, "relaxation volume, Å³": -0.4, "atoms around the guest (x y z from it, Å)": "Rh -0.02 0.95 -2.08; Rh -0.05 -0.80 2.15; Si 1.01 -2.28 0.42; Si -1.06 2.37 -0.32; Rh 0.02 -2.17 -1.84; Rh -0.09 2.30 1.94; Rh 2.75 0.83 -1.29; Rh 2.71 -0.79 1.38; Rh -2.82 -0.71 1.37; Rh -2.79 0.93 -1.31; Si 1.70 -0.68 -2.81; Si -1.77 0.81 2.89"}, "path": {"about": "Energies here are r²SCAN's with the quicker settings, over form A, which is the lowest with the final ones. These hops can be repeated without end, and each round advances the guest by 1.55 Å along [0 1 0] on average.", "forms": {"A": {"energy, eV": 0.0, "form": "The guest is on a site of Si, 0.15 Å from its centre. Empty site: Si (2.5 Å from the guest)."}, "B": {"energy, eV": 0.89, "form": "The guest is on a site of Si, 0.16 Å from its centre. Empty or shared sites: Si (2.8 Å from the guest), Si (2.8 Å from the guest). An atom of Si (2.4 Å from the guest) lies off the sites, 2.3 Å from an atom of Rh."}}, "hops": [{"from": "A", "to": "B", "in which": "an atom of Si moves 1.6 Å", "top, eV": 1.05}, {"from": "B", "to": "A", "in which": "an atom of Si moves 1.6 Å", "top, eV": 1.05}, {"from": "A", "to": "A", "in which": "the guest moves 2.4 Å", "top, eV": 1.08}]}, "run_times": ["r²SCAN relaxation of the perfect supercell, in our DFT code (96 atoms): 36 s on 16 vCPUs (AMD EPYC).", "r²SCAN single points at the full cutoff, on the fine mesh with a search for lower electronic states, and on the coarse mesh, in our DFT code, 10 runs (95 to 96 atoms): 31 to 68 s each on one H100.", "single points in PBEsol, RPBE, optB86b-vdW, in our DFT code, 4 runs (95 to 96 atoms): 8 to 38 s each on one H100.", "relaxations of a reference crystal or molecule in each functional, in our DFT code, 8 runs (1 to 8 atoms): 6 to 69 s each on 8 vCPUs (AMD EPYC).", "a search for forms and paths with the learned potential PET-OMat-S 1.0, which only proposes structures (95 atoms): 514 s on 8 vCPUs (Intel Xeon).", "a stretch of the search for the lowest path, which is many r²SCAN relaxations and elastic bands, in our DFT code (95 atoms): 129 s on one H100.", "a search for single sites' forms with the learned potential PET-OMat-S 1.0, which only proposes structures, 2 runs (95 to 96 atoms): 38 to 235 s each on 4 vCPUs (AMD EPYC).", "r²SCAN relaxations of one site, in our DFT code, 2 runs (95 to 96 atoms): 45 to 111 s each on 8 vCPUs (AMD EPYC, AMD EPYC 9755)."]}